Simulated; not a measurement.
{"formula": "MnNi", "space_group": "Pm-3m", "property": "magnetic ground state among collinear orders", "method": {"name": "r²SCAN", "program": "dft", "known_error": "On metals of V to Ni other than oxides and halides in our tests, it told rightly whether a magnet has a net moment or is an antiferromagnet in 82 of 96, made strong magnets' net moments 14% too large on average, and gave moments to 13 of 22 that have no magnetic order."}, "notes": ["The moments are spins alone, and a site's is that within a sphere whose radius is about 0.4 of its atom's shortest bond.", "Moments that are too large can reverse the polarisation's sign, as they do in iron.", "In our tests r²SCAN made most magnetic metals' net moments too large, a few by over half. A weak moment can be several times too large, and even a large one may not be real.", "r²SCAN's large moments on Mn made several metals' volumes over 5% too large in our tests."], "caution": "Some of these results are doubtful; see the notes after them.", "structure": {"cell": {"a": 2.921}, "sites": [["Mn", "1a", 0, 0, 0], ["Ni", "1b", 0.5, 0.5, 0.5]], "relaxed_in": "r²SCAN", "starting_structure": "a calculated one from the Materials Project"}, "values": {"magnetic_order": "ferromagnetic", "kind_of_order_is_decided_in_this_method": true, "net_moment_μB_per_formula_unit": 4.81, "magnetisation_T": 2.25, "site_moments_μB": {"Mn": 3.78, "Ni": 1.02}, "spin_polarisation_at_fermi_level_percent": -39, "list_of_orders": [{"order": "parallel spins", "energy_meV_per_magnetic_atom": 0}, {"order": "spins opposed in 1/6 of the Mn–Mn pairs at 2.92 Å", "energy_meV_per_magnetic_atom": 79}, {"order": "spins opposed in half of the Mn–Mn pairs at 2.92 Å", "energy_meV_per_magnetic_atom": 126}, {"order": "spins opposed in all of the Mn–Mn pairs at 2.92 Å", "energy_meV_per_magnetic_atom": 139}]}, "measured": ["Measured on NiMn (ordered, alternate (001) Ni and Mn layers): ordered moment 4 μB (for Mn, neutron diffraction).", "Measured on MnNi (CuAu (L1_0) type, P4/mmm): ordered moment 4 μB (for Mn, 77 K, neutron diffraction)."], "ground_state": {"method": "r²SCAN", "program": "dft", "energy_above_hull_meV_per_atom": 0}, "notes_on_the_results": {"notes": ["By their coarse meshes of k-points, the list's energies can be several meV off.", "The polarisation is averaged over about 0.1 eV, and is negative since it favours the minority spin.", "This is the lowest state found from seven collinear starts. The list's distances and energies, per Mn or Ni atom, are from rougher runs with fewer k-points, on the structure relaxed from parallel spins. With the two compared states relaxed and with the full k-points, the best other state of this shape lies 139 meV per Mn or Ni atom higher. One opposed order ends in a cell of another shape, which differs from this one by a strain of up to 19%, and lies 16.7 meV per Mn or Ni atom above this state. That isn't a coupling of the spins. An order that turns over less often, as with two layers up and two down, lies closer to parallel spins, at +79 meV per Mn or Ni atom in the rougher runs, but isn't counted as the best other state. The list leaves out further states, from +139 up.", "It isn't a half-metal: the minority spin has a gap of 0.38 eV, but the Fermi level lies 0.25 eV above it."]}}